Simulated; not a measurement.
{"material": "amorphous Sn₆₀Hf₂₄Ga₁₆ oxide", "family": "amorphous oxide semiconductors", "design": {"base": "Sn", "second": "Hf", "second_percent": 24, "third": "Ga", "third_percent": 16, "fourth": null, "fourth_percent": 0}, "nominal_atomic_percent": {"Ga": 5.48, "Hf": 8.22, "O": 65.75, "Sn": 20.55}, "method": "One cell of this glass, which learned potentials quenched from the melt and DFT then relaxed. One cell's values scatter about the glass's. Springs kept the hot anions from pairing. So fast a quench leaves more disorder than a real glass has, and the composition may really crystallise or unmix. VASP then calculated the cells in r²SCAN+rVV10 at one k-point, without spin. A cell counts as relaxed if no force is over 0.15 eV/Å. A learned potential proposes how the ions follow a strain or a field, and directions in which it slides are pinned. That can leave one cell's modulus a fifth too high. The moduli are Voigt's averages, an upper bound. Neighbours are counted within 1.32 times the cation's usual distance to its three nearest anions, and their means are over the cations. The mean bond length averages each kind of bond's median. The formation energy is from the elements' crystals and molecules, whose runs had their own cutoff and k-meshes, with no correction. The electrons' responses are plain r²SCAN's. ε∞ is from our DFT code, by perturbation theory on a 3×3×3 mesh, with the cells as VASP had relaxed them. The ions' part of κ is VASP's, with Born charges from a finite field at one k-point. The spectrum is VASP's, of independent electrons on a 3×3×3 mesh, with the empty bands raised by HSE06's shift. Tauc's line is fitted where α is 30,000 to 200,000 per cm, and no gap is given where it ends well below the cells' lowest transitions. The index is at 633 nm, from our DFT code's ε∞, with that spectrum's dispersion.", "check_against_measurements": {"summary": "Against measurements on dense films and bulk glasses of oxides and oxynitrides, this method's mean error, and its root-mean-square error in a change, were: density 1% low and 5% (45 cases); Young's modulus 18% low and 21% (29 cases); index 1% high and 3% (34 cases); dielectric constant κ 3% low and 37% (76 cases); Tauc gap 13% low and 23% (31 cases, and 1 with no value). Over amorphous materials of all sorts, they were 1% high and 2% for 50 bond lengths, and 1% high and 13% for 53 coordination numbers. No formation energy or thermal conductivity was compared. Those cases had ε∞ from VASP's finite field at one k-point, so the index and κ with our DFT code's ε∞ haven't been compared with measurements.", "properties": {"density": {"bar": "met", "least_change_taken_as_resolved": "12%"}, "Young's modulus": {"bar": "missed, with an error in a change of 21% (23% among films), against a bar of 11% and 64% for predicting no change", "least_change_taken_as_resolved": "26%"}, "refractive index": {"bar": "missed, with an error in a change of 4.1% among films, against a bar of 3.5% and 19% for predicting no change", "least_change_taken_as_resolved": "7%"}, "dielectric constant κ": {"bar": "missed, with an error in a change of 37% (45% among films), against a bar of 15% and 90% for predicting no change", "least_change_taken_as_resolved": "57%"}, "mean bond length": {"bar": "missed, with an error in a change of 2.7% among films, against a bar of 2% and 22% for predicting no change", "least_change_taken_as_resolved": "4%"}, "mean coordination number": {"bar": "missed, with an error in a change of 13% (15% among films), against a bar of 10% and 69% for predicting no change", "least_change_taken_as_resolved": "17%"}}}, "atoms_in_the_cell": {"Ga": 6, "Hf": 8, "O": 67, "Sn": 21}, "density_g_per_cm3": 7.102, "youngs_modulus_gpa": 125.498, "mean_coordination": 5.857, "mean_bond_length_angstrom": 2.058, "formation_energy_ev_per_atom": -2.226, "static_dielectric_constant": 16.78, "refractive_index": 2.09, "bulk_modulus_gpa": 114.33, "shear_modulus_gpa": 47.644, "electronic_dielectric_constant": 4.211, "hse06_gap_between_levels_at_gamma_ev": 3.149, "failures": [], "structure_from_the_learned_potential": {"cubic_cell_side_angstrom": 10.839, "positions_angstrom": {"Ga": [[5.683, 0.286, 9.371], [10.383, 3.586, 7.711], [3.4, 6.27, 0.544], [10.047, 0.654, 6.206], [9.139, 4.213, 2.909], [6.577, 3.081, 3.681]], "Hf": [[2.911, 0.599, 7.516], [1.713, 8.279, 5.555], [1.693, 0.467, 3.769], [9.937, 7.059, 7.874], [10.442, 0.24, 9.619], [4.464, 5.954, 5.689], [3.804, 8.331, 8.225], [6.713, 0.615, 5.793]], "O": [[5.188, 4.169, 4.687], [0.867, 6.73, 8.906], [6.35, 1.986, 9.463], [1.798, 7.054, 1.034], [6.865, 5.342, 0.577], [8.491, 10.071, 2.367], [10.197, 7.684, 0.729], [4.124, 4.731, 7.355], [2.516, 1.258, 5.622], [2.732, 4.236, 5.067], [1.049, 4.459, 7.079], [0.106, 7.405, 6.243], [8.615, 0.098, 5.158], [8.631, 10.302, 10.396], [5.598, 2.947, 1.934], [0.657, 10.025, 0.314], [7.325, 2.675, 5.454], [8.383, 8.352, 7.008], [10.803, 3.868, 1.701], [3.178, 4.49, 1.166], [3.523, 2.285, 8.578], [0.418, 10.272, 5.347], [7.378, 7.707, 1.342], [1.613, 0.567, 9.067], [8.313, 7.439, 9.311], [1.668, 4.177, 9.716], [2.899, 10.643, 2.112], [4.351, 10.364, 8.338], [9.603, 4.583, 4.716], [10.487, 8.951, 8.91], [0.459, 8.25, 3.625], [10.295, 1.426, 0.464], [1.165, 5.274, 3.401], [10.49, 2.447, 6.234], [9.383, 5.119, 7.313], [0.903, 2.504, 3.799], [6.691, 6.0, 5.928], [5.573, 1.399, 4.045], [8.459, 2.484, 3.184], [4.312, 0.906, 0.054], [7.29, 4.794, 3.324], [9.48, 0.16, 7.853], [8.413, 3.066, 0.675], [2.811, 6.895, 6.932], [9.266, 5.88, 2.123], [6.024, 9.746, 5.112], [2.819, 8.997, 10.055], [7.084, 4.007, 7.868], [5.682, 7.248, 4.032], [4.548, 7.025, 1.778], [1.986, 2.067, 0.746], [6.851, 0.818, 1.206], [3.178, 7.157, 4.495], [6.834, 10.79, 7.715], [4.952, 1.766, 6.6], [2.441, 9.405, 7.126], [5.365, 9.749, 2.211], [3.275, 2.089, 3.111], [9.692, 5.178, 9.981], [3.582, 6.568, 9.542], [5.185, 7.74, 6.84], [4.916, 4.032, 10.02], [2.892, 9.677, 4.369], [10.257, 2.417, 9.039], [10.669, 0.241, 3.005], [8.441, 7.999, 4.28], [6.233, 9.443, 9.975]], "Sn": [[6.948, 8.018, 5.607], [1.862, 3.535, 2.352], [2.339, 5.438, 8.291], [7.098, 9.642, 0.972], [6.544, 3.315, 0.204], [4.884, 0.95, 2.118], [0.702, 4.044, 5.112], [10.249, 3.435, 10.718], [5.329, 3.23, 8.076], [7.913, 4.468, 6.096], [8.977, 1.117, 1.882], [3.185, 3.084, 10.401], [0.902, 8.177, 10.342], [2.464, 10.829, 0.153], [0.248, 6.743, 2.355], [4.206, 8.537, 3.348], [6.383, 6.282, 2.357], [9.666, 9.512, 3.971], [8.06, 9.434, 8.659], [8.61, 6.477, 0.192], [3.936, 2.629, 4.994]]}}, "structure_relaxed_by_dft": {"cubic_cell_side_angstrom": 10.816, "positions_angstrom": {"Ga": [[5.668, 0.269, 9.328], [10.312, 3.585, 7.7], [3.423, 6.285, 0.565], [9.978, 0.661, 6.188], [9.096, 4.181, 2.845], [6.549, 3.044, 3.65]], "Hf": [[2.877, 0.589, 7.504], [1.715, 8.277, 5.545], [1.677, 0.519, 3.777], [9.924, 7.035, 7.849], [10.411, 0.24, 9.598], [4.455, 5.931, 5.674], [3.8, 8.303, 8.23], [6.64, 0.585, 5.728]], "O": [[5.181, 4.142, 4.677], [0.878, 6.722, 8.877], [6.379, 1.952, 9.432], [1.774, 7.005, 1.009], [6.856, 5.32, 0.529], [8.478, 10.014, 2.365], [10.159, 7.679, 0.71], [4.136, 4.712, 7.346], [2.449, 1.315, 5.645], [2.724, 4.287, 5.098], [1.025, 4.446, 7.081], [0.118, 7.357, 6.207], [8.536, 0.048, 5.149], [8.608, 10.263, 10.377], [5.58, 2.935, 1.9], [0.637, 9.999, 0.329], [7.283, 2.599, 5.44], [8.401, 8.336, 6.969], [0.005, 3.899, 1.693], [3.199, 4.486, 1.162], [3.517, 2.27, 8.559], [0.396, 10.255, 5.35], [7.36, 7.681, 1.331], [1.6, 0.572, 9.067], [8.289, 7.425, 9.267], [1.671, 4.154, 9.705], [2.888, 10.7, 2.133], [4.329, 10.33, 8.312], [9.553, 4.569, 4.671], [10.467, 8.946, 8.874], [0.469, 8.252, 3.607], [10.274, 1.426, 0.464], [1.174, 5.308, 3.417], [10.391, 2.464, 6.205], [9.343, 5.128, 7.264], [0.891, 2.542, 3.803], [6.671, 5.937, 5.962], [5.539, 1.356, 4.011], [8.43, 2.441, 3.19], [4.295, 0.917, 0.039], [7.258, 4.761, 3.283], [9.415, 0.172, 7.844], [8.45, 3.136, 0.72], [2.814, 6.872, 6.915], [9.244, 5.871, 2.102], [5.892, 9.636, 5.002], [2.82, 8.985, 10.052], [7.114, 3.926, 7.832], [5.724, 7.164, 4.048], [4.566, 7.005, 1.788], [1.972, 2.082, 0.753], [6.858, 0.823, 1.193], [3.248, 7.238, 4.52], [6.794, 10.717, 7.636], [4.916, 1.725, 6.577], [2.416, 9.377, 7.135], [5.347, 9.745, 2.174], [3.261, 2.137, 3.131], [9.69, 5.165, 9.925], [3.587, 6.554, 9.521], [5.194, 7.726, 6.838], [4.936, 3.999, 9.987], [2.891, 9.75, 4.427], [10.229, 2.397, 9.021], [10.634, 0.266, 3.019], [8.425, 7.959, 4.272], [6.217, 9.403, 9.94]], "Sn": [[6.957, 7.934, 5.616], [1.885, 3.568, 2.366], [2.34, 5.416, 8.273], [7.086, 9.611, 0.963], [6.578, 3.29, 0.188], [4.856, 0.963, 2.087], [0.676, 4.081, 5.109], [10.3, 3.441, 10.687], [5.335, 3.207, 8.057], [7.898, 4.409, 6.046], [8.971, 1.087, 1.885], [3.202, 3.068, 10.388], [0.901, 8.159, 10.318], [2.442, 10.809, 0.178], [0.24, 6.741, 2.334], [4.407, 8.69, 3.611], [6.342, 6.246, 2.312], [9.644, 9.476, 3.97], [8.054, 9.411, 8.624], [8.589, 6.455, 0.171], [3.89, 2.653, 5.017]]}}, "run_times": ["r²SCAN response to a field in our DFT code, 4 runs (97 to 102 atoms): 30 to 41 s each on one H100."]}